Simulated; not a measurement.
{"formula": "AgScSe2", "space_group": "P-3m1", "property": "Bader charges", "method": {"name": "r²SCAN, with Bader's analysis of the density", "program": "our DFT code", "known_error": "In our tests on over 100 crystals, our DFT code's and VASP's mean charges of an element differed by 0.01 e in the median, and by about 0.3 e at most, in perchlorates, where our DFT code's match a calculation with all the electrons."}, "notes": ["A Bader charge is not an oxidation state: in a salt it's usually smaller, and in an alloy it also counts how the atoms share the space.", "Our own script averages the atoms' charges, and gives any maximum of the density on a bond between two like atoms of a non-metal or metalloid to those atoms.", "The remaining notes are on the crystal's structure and ground state.", "r²SCAN puts Cu's and Ag's filled d levels too high, so such a compound's gap is typically 0.6 to 1.1 eV too narrow, and can close."], "values": {"mean_charges_e": {"Ag": 0.42, "Sc": 1.78, "Se": -1.1}, "mean_basin_volumes_Å3": {"Ag": 19.2, "Sc": 10.7, "Se": 28.6}}, "structure": {"cell": {"a": 3.896, "c": 6.626}, "sites": [["Ag", "1a", 0, 0, 0], ["Sc", "1b", 0, 0, 0.5], ["Se", "2d", "1/3", "2/3", 0.2683]], "relaxed_in": "r²SCAN", "starting_structure": "a calculated one from the Materials Project"}, "ground_state": {"method": "r²SCAN", "program": "our DFT code", "energy_above_hull_meV_per_atom": 0, "magnetic_order": "none"}, "run_times": {"this_property": ["Our DFT code, r²SCAN single point with Bader charges (4 atoms, 450 k-points): 8 s on 4 vCPUs (Intel Xeon)."]}}